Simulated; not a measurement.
{"formula": "Fe2O(BO3)", "space_group": "P2_1/c", "property": "electric field gradients and quadrupole couplings", "method": {"name": "r²SCAN+U (U = 2.5 eV on Fe)", "program": "dft", "known_error": "In our tests on 74 crystals, none a known magnet or with a U, 83 quadrupole couplings lay typically 10% from the measured ones, but small ones can be far off, and in four salts with nearly degenerate d orbitals Fe's Mössbauer splittings were mostly 1.6 to 3 times too large."}, "notes": ["The gradients are for atoms at rest. Vzz is the tensor's principal value of largest size. A coupling is the size of eQVzz/h, for the isotope's tabulated quadrupole moment Q (Stone, IAEA, INDC(NDS)-0833, 2021). A site's number counts its element's sites in the structure's order.", "The gradients are those of the magnetic state, whose order, uneven filling of the orbitals or slight distortion can give a site a gradient or an asymmetry that the structure's symmetry forbids. Where it makes a site's atoms differ, the largest is given. An NQR line leaves out the hyperfine field of that order, which would split it.", "The remaining notes are on the crystal's structure and ground state.", "In our tests on oxides, the gap in r²SCAN with a U missed measured ones by 0.5 eV on average, and was about as often too wide as too narrow.", "r²SCAN+U can choose the wrong magnetic order, or give one to a crystal that really has none.", "With a U, an order of the d orbitals can distort a crystal far more than it really does."], "caution": "The crystal's structure or ground state is in some doubt; see the notes after the results.", "values": {"sites": {"Fe1": {"Vzz_1e21_V_per_m2": 16.8, "asymmetry": 0.15}, "Fe2": {"Vzz_1e21_V_per_m2": 4.75, "asymmetry": 0.14}, "B": {"Vzz_1e21_V_per_m2": 2.78, "asymmetry": 0.23, "Vzz_axis": "along a", "isotope": "11B", "quadrupole_coupling_size_MHz": 2.72, "highest_NQR_line_MHz": 1.37}, "O1": {"Vzz_1e21_V_per_m2": 0.91, "asymmetry": 0.37, "isotope": "17O", "quadrupole_coupling_size_MHz": 0.562, "highest_NQR_line_MHz": 0.164}, "O2": {"Vzz_1e21_V_per_m2": -6.46, "asymmetry": 0.55, "isotope": "17O", "quadrupole_coupling_size_MHz": 4.0, "highest_NQR_line_MHz": 1.14}, "O3": {"Vzz_1e21_V_per_m2": -9.32, "asymmetry": 0.33, "isotope": "17O", "quadrupole_coupling_size_MHz": 5.77, "highest_NQR_line_MHz": 1.69}, "O4": {"Vzz_1e21_V_per_m2": 4.8, "asymmetry": 0.73, "isotope": "17O", "quadrupole_coupling_size_MHz": 2.97, "highest_NQR_line_MHz": 0.823}}}, "structure": {"cell": {"a": 3.13, "b": 9.356, "c": 10.026, "beta": 108.17}, "sites": [["Fe", "4e", 0.0502, 0.1027, 0.3118], ["Fe", "4e", 0.3216, 0.6177, 0.5659], ["B", "4e", 0.36, 0.1672, 0.6297], ["O", "4e", 0.1341, 0.5041, 0.3869], ["O", "4e", 0.2413, 0.2432, 0.5041], ["O", "4e", 0.3695, 0.0233, 0.6294], ["O", "4e", 0.4715, 0.2414, 0.7568]], "relaxed_in": "r²SCAN+U (U = 2.5 eV on Fe)", "starting_structure": "a calculated one from the Materials Project"}, "ground_state": {"method": "r²SCAN+U", "program": "dft", "energy_above_hull_meV_per_atom": 25, "magnetic_order": "antiferromagnetic"}, "notes_on_the_results": {"notes": ["By Löwdin's projections, B's p orbital along the axis of Vzz holds 0.54 electrons, and the two across it 0.64 each on average. These counts move charge from anions to cations, so they compare only between sites with like neighbours, and to about 0.03 electron. In our tests an imbalance of under 0.2 electron followed the gradient poorly.", "The remaining notes are on the crystal's structure and ground state.", "The crystal's relaxation began in space group Pnma with 28 atoms in the primitive cell, and didn't keep that symmetry.", "The crystal lies 25 meV per atom above another structure of this formula, one from the Materials Project in space group P2_1/c too but with its atoms arranged differently.", "In rougher runs, whose k-points may differ, another magnetic order has nearly the lowest one's energy, and a gap in r²SCAN+U that is about 0.6 eV narrower.", "The electrons with a U may settle in several states, and this is the lowest that a search found in this cell."]}, "run_times": {"this_property": ["r²SCAN+U single point with electric field gradients (56 atoms, 72 k-points, spin-polarised): 87 s on 16 vCPUs (AMD EPYC).", "r²SCAN+U single point (56 atoms, 72 k-points, spin-polarised): 1.9 min on 16 vCPUs (AMD EPYC).", "Together these used 54 vCPU-minutes."]}}